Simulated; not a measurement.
{"formula": "BaSrY4O8", "space_group": "Pmc2_1", "property": "Pockels effect", "method": {"name": "r²SCAN perturbation theory for χ⁽²⁾, the Raman tensors, the Born charges and the vibrations at Γ, in a clamped cell at 0 K and at low optical frequency", "program": "The DFT code, with our own scripts for combining those by Veithen, Gonze and Ghosez's formula", "known_error": "In our tests on ten bulk crystals with gaps over 1.5 eV in r²SCAN, a main entry was typically 16% from the measured one and 0.6 to 1.3 times it, but three or four times off against films of AlN and GaN, and other entries were rougher."}, "notes": ["r is in Voigt's notation, with x, y and z along a, b and c. Symmetry gives the entries that aren't listed, and all change sign in the inverted crystal.", "Each largest value is over all polarisations of the light and directions of the field. The field's sense, which isn't given, is the one that makes r positive, and its parts' signs follow that.", "A field E changes the refractive index n by −n³rE/2.", "The remaining notes are on the crystal's structure and ground state.", "The gap in r²SCAN is typically 20 to 30% too narrow, by our tests."], "structure": {"cell": {"a": 3.432, "b": 12.039, "c": 10.248}, "sites": [["Ba", "2a", 0, 0.1, 0], ["Sr", "2b", 0.5, 0.3987, 0.4934], ["Y", "2a", 0, 0.1428, 0.6709], ["Y", "2a", 0, 0.3628, 0.17], ["Y", "2b", 0.5, 0.1438, 0.3256], ["Y", "2b", 0.5, 0.3658, 0.8209], ["O", "2a", 0, 0.0337, 0.2654], ["O", "2a", 0, 0.2732, 0.3703], ["O", "2a", 0, 0.3304, 0.67], ["O", "2a", 0, 0.4233, 0.9573], ["O", "2b", 0.5, 0.0893, 0.5372], ["O", "2b", 0.5, 0.1793, 0.8165], ["O", "2b", 0.5, 0.2345, 0.129], ["O", "2b", 0.5, 0.4663, 0.2315]], "relaxed_in": "r²SCAN", "starting_structure": "a calculated one from the Materials Project"}, "values": {"largest_r_pm_per_V": 0.59, "largest_n3r_pm_per_V": 4.47, "largest_n3r_over_the_permittivity_along_the_field_pm_per_V": 0.21, "of_the_largest_r": {"light_polarised": "along c", "field": "along c", "electrons_part_pm_per_V": -0.04, "ions_part_pm_per_V": 0.63, "clamped_permittivity_along_the_field": 20.8, "vibrations_that_give_most": [{"frequency_cm-1": 72, "part_pm_per_V": 1.26, "kinetic_energy": "47% on Y and 37% on O"}, {"frequency_cm-1": 83, "part_pm_per_V": -0.52, "kinetic_energy": "46% on Y, 21% on Sr, 20% on Ba and 13% on O"}]}, "r_pm_per_V": {"r33": 0.59, "r23": -0.33, "r13": 0.11, "r51": 0.07, "r42": -0.02}, "electrons_parts_pm_per_V": {"r33": -0.04, "r23": 0.02, "r13": 0.01, "r51": 0.01, "r42": 0.02}, "ions_parts_pm_per_V": {"r33": 0.63, "r23": -0.35, "r13": 0.11, "r51": 0.06, "r42": -0.03}, "refractive_indices_for_light_polarised": {"along a": 2.002, "along b": 1.979, "along c": 1.964}}, "ground_state": {"method": "r²SCAN", "program": "dft", "energy_above_hull_meV_per_atom": 4, "magnetic_order": "none"}, "notes_on_the_results": {"notes": ["The electrons' response keeps r²SCAN's own gap, which is about 4.0 eV on its k-mesh, though a mesh can miss the band edges. The cell is clamped, as above its acoustic resonances, so the part that a piezoelectric strain adds is left out.", "An assumed error of 0.06 eV/Å² in the force constants could change the largest r by about 0.16 pm/V.", "The product n³r is largest for about the same light and field as r.", "The ratio of n³r to the clamped permittivity along the field is largest for about the same light and field as r."]}, "run_times": {"this_property": ["r²SCAN DFPT Raman tensors and χ⁽²⁾ with their ground state (28 atoms, 20 k-points, 42-point k-mesh for the density and further k-points of its own for the field's response): 9.0 min on 16 vCPUs (Intel Xeon).", "r²SCAN DFPT Γ-point phonons, permittivity and Born charges with their ground state (28 atoms, 24 k-points, further k-points of its own for the field's response): 73 s on 16 vCPUs (AMD EPYC).", "Together these used 2.7 vCPU-hours."]}}